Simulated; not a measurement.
{"formula": "Gd2TiSnO7", "space_group": "Fd-3m", "property": "random alloy", "of": {"alloy": "Gd2(Ti1-xSnx)2O7", "x": 0.5}, "method": {"name": "r²SCAN on a special quasirandom cell of 88 atoms, at 0 K and without the entropy of mixing; the gap is HSE06's without spin–orbit coupling, from that cell's highest filled level to its lowest empty one", "program": "The DFT code, and icet 4.0 for the arrangement", "known_error": "In our tests on 35 oxides of early transition metals to which it gave over 4 eV, HSE06's gap was always wider than the measured one, mostly an edge of absorption, by 1.0 eV on average."}, "notes": ["The gap is that of one small arrangement, whose outermost levels may lie on a few atoms, so it can differ in a larger cell.", "r²SCAN can choose the wrong magnetic order for an end member, or give one to a crystal that really has none.", "The distances are means over each shared site's 6 nearest atoms."], "caution": "Some of these results are doubtful; see the notes after them.", "structure": {"origin_choice": 2, "cell": {"a": 10.333}, "sites": [["Gd", "16c", 0, 0, 0], [{"Ti": 0.5, "Sn": 0.5}, "16d", 0.5, 0.5, 0.5], ["O", "8a", 0.125, 0.125, 0.125], ["O", "48f", 0.4188, 0.125, 0.125]], "relaxed_in": "r²SCAN", "starting_structure": "one between the relaxed Gd2Ti2O7 and Gd2Sn2O7, both begun in the structure of Gd2Ti2O7, which is a calculated one from the Materials Project"}, "values": {"band_gap_eV": 4.78, "mixing_energy_meV_per_atom": 5.4, "interaction_parameter_eV_per_shared_site": 0.119, "formation_energy_eV_per_atom": -3.191, "net_spin_moment_μB_per_atom": 0.0, "mean_sizes_of_spin_moments_in_atomic_spheres_μB": {"Gd": 6.84}, "density_g_per_cm3": 7.14, "volume_Å3_per_atom": 12.54, "volume_above_vegards_law_percent": 0.2, "mean_nearest_neighbour_distances_Å": {"Ti–O": 1.97, "Sn–O": 2.05}}, "ground_state": {"method": "r²SCAN", "program": "dft", "energy_above_hull_meV_per_atom": 5}, "notes_on_the_results": {"notes": ["By a learned potential, Gd2Ti2O7 would distort in this structure and gain 2 meV per atom. Its energy and volume leave that out, while the alloy's cell was free to distort, so the mixing energy may be too low, and the departure from Vegard's law may be the distortion's.", "The cell's spins were started in the antiferromagnetic order that was found for Gd2Sn2O7. No other start was tried, so a lower state may exist, and a real alloy's spins may be disordered. The mixing energy is taken from each end member's own lowest state, which for Gd2Ti2O7 is antiferromagnetic.", "The structure is the supercell's average, in Gd2Ti2O7's symmetry, and the atoms lie up to 0.20 Å from its sites. A learned potential took the relaxation's first steps, and DFT finished it.", "The formation energy is relative to ferromagnetic hcp Gd, grey Sn, ω-Ti (lower in r²SCAN than its usual form) and O₂ molecules."]}, "run_times": {"this_property": ["r²SCAN single point, 4 runs (22 atoms, 4×4×4 k-mesh, spin-polarised): from 10 s to 14 s (both of those: light settings) on 4 vCPUs (AMD EPYC), summing to 47 s.", "r²SCAN single point, 5 runs (spin-polarised): from 10 s (22 atoms, 6×6×6 k-mesh) to 22 s (44 atoms, 32 k-points, light settings) on 16 vCPUs (AMD EPYC), summing to 80 s.", "r²SCAN relaxation (22 atoms, 4×4×4 k-mesh, spin-polarised, 5 steps): 10 s on 16 vCPUs (AMD EPYC).", "r²SCAN single point with band energies, 2 runs (22 atoms, 6×6×6 k-mesh, spin-polarised): 20 s (bands at 8 k-points) and 26 s (bands at 51 k-points) on 16 vCPUs (AMD EPYC).", "The learned potential PET-OMat, first guess at the structure, which DFT may not use (22 atoms): 7 s on 4 vCPUs (Intel Xeon).", "r²SCAN single point, 7 runs (22 atoms, spin-polarised): from 12 s (3×3×3 k-mesh, light settings) to 19 s (4×4×4 k-mesh) on 4 vCPUs, summing to 1.7 min.", "r²SCAN single point, 5 runs (spin-polarised): from 12 s (44 atoms, 32 k-points, light settings) to 5.1 min (88 atoms, 45 k-points) on 16 vCPUs, summing to 6.0 min.", "r²SCAN relaxation, 3 runs (22 atoms, 3×3×3 k-mesh, spin-polarised): from 9 s (2 steps) to 31 s (6 steps) on 4 vCPUs, summing to 67 s.", "r²SCAN relaxation (88 atoms, 12 k-points, spin-polarised, 7 steps): 5.1 min on 16 vCPUs (Intel Xeon).", "r²SCAN single point with band energies, 4 runs (spin-polarised): from 19 s (22 atoms, 5×5×5 k-mesh, bands at 4 k-points) to 14 min (88 atoms, 45 k-points, bands at 38 k-points) on 16 vCPUs (Intel Xeon), summing to 26 min.", "The learned potential PET-OMat, relaxations of the shaken end members, with the choice of their supercell (88 atoms): 72 s on 4 vCPUs (AMD EPYC).", "icet and the learned potential PET-OMat, search for a special quasirandom structure, and its relaxation to start DFT from (88 atoms): 37 s on 4 vCPUs (AMD EPYC).", "HSE06 single point with band energies (88 atoms, 8 k-points, bands at 3 k-points, spin-polarised): 8.1 min on 32 vCPUs (Intel Xeon).", "Together these used 15 vCPU-hours.", "Its runs, timed or not, include those on its pure end members."]}}